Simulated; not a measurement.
{"formula": "SrYPd2Al4", "space_group": "Amm2", "property": "orbital make-up of the electronic states", "method": {"name": "r²SCAN, with Löwdin's projections of the states", "program": "our DFT code", "known_error": "In our tests on 61 crystals, our DFT code and VASP agreed within 0.05 eV on a centre and 1 point on a share nine times in ten, but another choice of orbitals often changes a share by 10 to 60% of itself, and typically moves a centre by 0.1 eV, or by 0.3 for an early metal's d and 0.7 for a metal's p."}, "notes": ["Our DFT code projects the states on free atoms' orbitals, made orthogonal by Löwdin's method, and our own script averages over energy, so counts and shares are approximate.", "A shell's centre is the mean energy of the middle 80% of its filled states, over all its element's atoms, and its marks are the means around their 10% and 90% points. Its count includes its share of the bonds, so a formally empty shell has one too.", "Energies are from the Fermi level, and states are counted down to −12 eV, or −17 for Y 4d and Al 3p. A shell may have gaps between its marks, so its centre is a mean and needn't be a level. Weight in a distant band can pull a mark far out, and the centre too.", "Densities of states are of both spins, and are converged to about 5%, except beside narrow peaks and in dips. Those at the Fermi level are averaged over about 0.1 eV, so beside a steep edge they take in its tail.", "The rest of the states lies in shells that aren't named, such as most elements' outer s, or in no orbital, as between the atoms. Most metals' empty p shells aren't projected on, so their neighbours' counts and shares take in part of that weight.", "The empty d shell of Sr is projected on for the shares, and not for the counts.", "The d shells of Sr and Y are wide enough to take in part of the neighbours' states, so their weight in the filled states and at the Fermi level can be too high."], "values": {"filled_shells": {"Y 4d": {"electrons_per_atom": 2.0, "centre_eV": -2.05, "lower_mark_eV": -5.7, "upper_mark_eV": -0.2}, "Pd 4d": {"electrons_per_atom": 9.3, "centre_eV": -3.98, "lower_mark_eV": -5.2, "upper_mark_eV": -2.7}, "Al 3p": {"electrons_per_atom": 2.3, "centre_eV": -2.66, "lower_mark_eV": -6.2, "upper_mark_eV": -0.5}}, "states_at_the_fermi_level_per_eV_per_atom": 0.49, "mean_states_per_eV_per_atom_in_ranges_from_the_fermi_level": {"−1.5 to 0 eV": 0.5, "−0.3 to 0 eV": 0.49, "0 to 0.3 eV": 0.45, "0 to 1.5 eV": 0.39}, "shares_at_the_fermi_level_percent": {"Al 3p": 43, "Y 4d": 24, "Sr 4d": 13, "Pd 4d": 7, "the rest": 13}, "states_at_the_fermi_level_per_eV_per_atom_of_its_element": {"Sr 4d": 0.5, "Y 4d": 0.93, "Pd 4d": 0.14, "Al 3p": 0.43}}, "structure": {"cell": {"a": 7.225, "b": 4.22, "c": 10.825}, "sites": [["Sr", "2a", 0, 0, 0], ["Y", "2b", 0.5, 0, 0.1128], ["Pd", "2a", 0, 0, 0.2737], ["Pd", "2b", 0.5, 0, 0.839], ["Al", "4c", 0.1984, 0, 0.7207], ["Al", "4c", 0.3129, 0, 0.3887]], "relaxed_in": "r²SCAN", "starting_structure": "a calculated one from the Open Quantum Materials Database"}, "ground_state": {"method": "r²SCAN", "program": "our DFT code", "energy_above_hull_meV_per_atom": 45, "magnetic_order": "none"}, "notes_on_the_results": {"notes": ["Within 1.5 eV of the Fermi level the density of states, per eV and atom and averaged over about 0.1 eV, is highest (0.65) at +1.40 eV. Within 1.5 eV of the Fermi level it is lowest (0.21) at +0.85 eV."]}, "run_times": {"this_property": ["Our DFT code, r²SCAN single point with density of states, 2 runs (8 atoms, 405 k-points, 2,601-point k-mesh for the density of states): 32 to 35 s each on 16 vCPUs (AMD EPYC).", "Of these, the runs added for the analysis of the shells (methods run: r²SCAN) used 9.3 vCPU-minutes.", "Of these, the runs added for the analysis of the Fermi level (methods run: r²SCAN) used 8.5 vCPU-minutes.", "A calculation may also rest on runs that weren't added for it."]}}